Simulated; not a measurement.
{"formula": "Sr4Bi4Mn2Nb4O23", "space_group": "C2/m", "property": "electric field gradients and quadrupole couplings", "method": {"name": "r²SCAN+U (U = 1.7 eV on Mn)", "program": "dft", "known_error": "In our tests on 74 crystals, none a known magnet or with a U, 83 quadrupole couplings lay typically 10% from the measured ones, but small ones can be far off, and in four salts with nearly degenerate d orbitals Fe's Mössbauer splittings were mostly 1.6 to 3 times too large."}, "notes": ["The gradients are for atoms at rest. Vzz is the tensor's principal value of largest size. A coupling is the size of eQVzz/h, for the isotope's tabulated quadrupole moment Q (Stone, IAEA, INDC(NDS)-0833, 2021, and for Bi arXiv:2503.19488). A site's number counts its element's sites in the structure's order. The gradients are calculated with harder PAW data than usual, which can change the gradients at elements other than Bi by about a tenth.", "Spin–orbit coupling is left out, which can move the gradients at and beside Bi. In our tests it moved some heavy elements' by next to nothing, and Bi's in Bi₂Se₃ by over half.", "The gradients are those of the magnetic state, whose order, uneven filling of the orbitals or slight distortion can give a site a gradient or an asymmetry that the structure's symmetry forbids. Where it makes a site's atoms differ, the largest is given. An NQR line leaves out the hyperfine field of that order, which would split it.", "The remaining notes are on the crystal's structure and ground state.", "In our tests on oxides, the gap in r²SCAN with a U missed measured ones by 0.5 eV on average, and was about as often too wide as too narrow.", "r²SCAN+U can choose the wrong magnetic order, or give one to a crystal that really has none."], "caution": "Some of these results are doubtful; see the notes after them.", "structure": {"cell": {"a": 5.54, "b": 32.309, "c": 5.536, "beta": 90.18}, "sites": [["Sr", "8j", 0.242, 0.0573, 0.7572], ["Bi", "8j", 0.2131, 0.2115, 0.7553], ["Mn", "4i", 0.2497, 0, 0.2478], ["Nb", "8j", 0.2514, 0.3766, 0.7495], ["O", "2a", 0, 0, 0], ["O", "2b", 0, 0.5, 0], ["O", "2c", 0, 0, 0.5], ["O", "4g", 0, 0.1077, 0], ["O", "4g", 0, 0.2515, 0], ["O", "4g", 0, 0.3809, 0], ["O", "4h", 0, 0.1147, 0.5], ["O", "4h", 0, 0.2499, 0.5], ["O", "4h", 0, 0.3714, 0.5], ["O", "8j", 0.2066, 0.4417, 0.7131], ["O", "8j", 0.1795, 0.1797, 0.2156]], "relaxed_in": "r²SCAN+U (U = 1.7 eV on Mn)", "starting_structure": "a calculated one from the Materials Project"}, "values": {"sites": {"Sr": {"Vzz_1e21_V_per_m2": 2.81, "asymmetry": 0.58, "isotope": "87Sr", "quadrupole_coupling_size_MHz": 20.7, "highest_NQR_line_MHz": 3.35}, "Bi": {"Vzz_1e21_V_per_m2": -39.8, "asymmetry": 0.24, "Vzz_axis": "at 37° to its shortest bond (to O)", "isotope": "209Bi", "quadrupole_coupling_size_MHz": 406, "highest_NQR_line_MHz": 67.4}, "Mn": {"Vzz_1e21_V_per_m2": 5.56, "asymmetry": 0.97, "isotope": "55Mn", "quadrupole_coupling_size_MHz": 44.3, "highest_NQR_line_MHz": 11.8}, "Nb": {"Vzz_1e21_V_per_m2": -2.73, "asymmetry": 0.92, "isotope": "93Nb", "quadrupole_coupling_size_MHz": 21.2, "highest_NQR_line_MHz": 3.27}, "O1": {"Vzz_1e21_V_per_m2": 5.03, "asymmetry": 0.53, "isotope": "17O", "quadrupole_coupling_size_MHz": 3.12, "highest_NQR_line_MHz": 0.891}, "O2": {"Vzz_1e21_V_per_m2": 9.63, "asymmetry": 0.46, "isotope": "17O", "quadrupole_coupling_size_MHz": 5.96, "highest_NQR_line_MHz": 1.72}, "O3": {"Vzz_1e21_V_per_m2": 9.42, "asymmetry": 0.39, "isotope": "17O", "quadrupole_coupling_size_MHz": 5.83, "highest_NQR_line_MHz": 1.7}, "O4": {"Vzz_1e21_V_per_m2": 2.52, "asymmetry": 0.85, "isotope": "17O", "quadrupole_coupling_size_MHz": 1.56, "highest_NQR_line_MHz": 0.422}, "O5": {"Vzz_1e21_V_per_m2": 3.04, "asymmetry": 0.44, "isotope": "17O", "quadrupole_coupling_size_MHz": 1.88, "highest_NQR_line_MHz": 0.546}, "O6": {"Vzz_1e21_V_per_m2": 1.13, "asymmetry": 0.28, "isotope": "17O", "quadrupole_coupling_size_MHz": 0.701, "highest_NQR_line_MHz": 0.207}, "O7": {"Vzz_1e21_V_per_m2": -1.95, "asymmetry": 0.7, "isotope": "17O", "quadrupole_coupling_size_MHz": 1.21, "highest_NQR_line_MHz": 0.335}, "O8": {"Vzz_1e21_V_per_m2": 3.35, "asymmetry": 0.9, "isotope": "17O", "quadrupole_coupling_size_MHz": 2.07, "highest_NQR_line_MHz": 0.557}, "O9": {"Vzz_1e21_V_per_m2": 0.82, "asymmetry": 0.17, "isotope": "17O", "quadrupole_coupling_size_MHz": 0.511, "highest_NQR_line_MHz": 0.152}, "O10": {"Vzz_1e21_V_per_m2": 5.39, "asymmetry": 0.57, "isotope": "17O", "quadrupole_coupling_size_MHz": 3.34, "highest_NQR_line_MHz": 0.948}, "O11": {"Vzz_1e21_V_per_m2": -2.68, "asymmetry": 0.53, "isotope": "17O", "quadrupole_coupling_size_MHz": 1.66, "highest_NQR_line_MHz": 0.475}}}, "ground_state": {"method": "r²SCAN+U", "program": "dft", "energy_above_hull_meV_per_atom": 35, "magnetic_order": "antiferromagnetic"}, "notes_on_the_results": {"notes": ["By Löwdin's projections, Bi's p orbital along the axis of Vzz holds 0.60 electrons, and the two across it 0.50 each on average. These counts move charge from anions to cations, so they compare only between sites with like neighbours, and to about 0.03 electron. In our tests an imbalance of under 0.2 electron followed the gradient poorly.", "Where the asymmetry is near 1, Vzz's sign and axis say little.", "The remaining notes are on the crystal's structure and ground state.", "The crystal's relaxation moved far from the starting structure.", "The electrons with a U may settle in several states, and this is the lowest that a search found in this cell."]}, "run_times": {"this_property": ["r²SCAN+U single point with electric field gradients (37 atoms, 96 k-points, spin-polarised, 800 eV cutoff): 14 min on 16 vCPUs (AMD EPYC).", "r²SCAN+U single point (37 atoms, 96 k-points, spin-polarised): 4.6 min on 16 vCPUs (AMD EPYC).", "Together these used 5.0 vCPU-hours."]}}